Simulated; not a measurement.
{"formula": "NbRhP", "space_group": "P-62m", "property": "relaxed structure and formation energy", "method": {"name": "r²SCAN", "program": "dft", "known_error": "On compounds other than oxides and halides in our tests, it missed measured formation enthalpies by 0.06 eV per atom and volumes by 1.6% on average. Its competing phases and elements may have used any of our builds. Put on one zero, their energies agreed within 0.13 meV per atom in nine of ten, but about one magnetic run in fifty ended in another state."}, "notes": ["A learned potential took the relaxation's first steps, and DFT finished it. No distortion of lower symmetry was looked for, except any that an order of spins or orbitals brings, so the crystal may be unstable against one.", "The hull is built from a list of measured and predicted phases of these elements, in the same method. Most of those were relaxed by a learned potential and then loosely by DFT, which in a few left the potential's cell as it was.", "In our tests the cohesive energies of 22 transition metals missed by 0.4 eV per atom on average, and a compound carries its elements' errors in proportion.", "The states at the Fermi level are averaged over about 0.1 eV.", "A label such as P1 counts that element's sites, in the structure's order.", "The formation energy is relative to bcc Nb, fcc Rh and black P (measured enthalpies usually start from red P or else from white P, which lies higher)."], "values": {"formation_energy_eV_per_atom": -0.948, "energy_above_hull_meV_per_atom": 26, "cohesive_energy_eV_per_atom": 6.03, "band_gap_eV": 0.0, "states_at_fermi_level_per_eV_per_atom": 0.47, "unenhanced_sommerfeld_coefficient_mJ_per_K2_per_mol_of_atoms": 1.1, "density_g_per_cm3": 8.79, "volume_Å3_per_atom": 14.28, "magnetic_order": "none", "dimensions_of_bonding": 3, "is_polar": false, "nearest_neighbours_Å": {"Rh–P": 2.32, "Nb–P": 2.52}, "neighbours": {"Nb": "5 P (1 at 2.52 and 4 at 2.69 Å), 6 Rh (2 at 2.81 and 4 at 2.92 Å) and 4 Nb at 3.30 Å", "Rh": "4 P (2 at 2.32 and 2 at 2.52 Å), 6 Nb (2 at 2.81 and 4 at 2.92 Å) and 2 Rh at 2.88 Å [RhP₄ tetrahedron, angles 97 to 115°]", "P1": "3 Nb at 2.52 Å and 6 Rh at 2.52 Å [PNb₃Rh₆ tricapped trigonal prism]", "P2": "3 Rh at 2.32 Å and 6 Nb at 2.69 Å [PRh₃Nb₆ tricapped trigonal prism]"}, "lowest_mixture_of_other_formulas": [{"formula": "NbP", "space_group": "I4_1md", "share_of_atoms": 0.533, "formation_energy_eV_per_atom": -1.107, "structure_is_from": "the Materials Project"}, {"formula": "NbRh3", "space_group": "P6_3/mmc", "share_of_atoms": 0.267, "formation_energy_eV_per_atom": -0.582, "structure_is_from": "the Materials Project"}, {"formula": "Rh2P", "space_group": "Fm-3m", "share_of_atoms": 0.2, "formation_energy_eV_per_atom": -0.844, "structure_is_from": "the Materials Project"}], "energy_above_that_mixture_meV_per_atom": -34}, "measured": ["Measured on NbPRh (C37 (Co2Si type), Pnma): band gap 0 eV (a metal, no gap)."], "structure": {"cell": {"a": 6.255, "c": 3.793}, "sites": [["Nb", "3f", 0.4021, 0, 0], ["Rh", "3g", 0.7339, 0, 0.5], ["P", "1a", 0, 0, 0], ["P", "2d", "1/3", "2/3", 0.5]], "relaxed_in": "r²SCAN", "before_relaxation": {"source": "a calculated one from the Open Quantum Materials Database", "space_group": "P-62m", "cell": {"a": 6.292, "c": 3.816}, "sites": [["Nb", "3f", 0.4028, 0, 0], ["Rh", "3g", 0.7347, 0, 0.5], ["P", "1a", 0, 0, 0], ["P", "2d", "1/3", "2/3", 0.5]]}}, "notes_on_the_results": {"notes": ["Through its 5 P, Nb shares edges with 6 Nb and 6 Rh, and corners with 10 Nb (Nb–P–Nb 120 to 138°) and 6 Rh. Through its 4 P, Rh shares edges with 6 Nb and 2 Rh, and corners with 6 Nb and 10 Rh (Rh–P–Rh 97 to 141°).", "The crystal lies 26 meV per atom above another structure of this formula, one from the Materials Project in space group Pnma. That structure has a formation energy of −0.974 eV per atom and 14.2 Å³ per atom, and is listed with 12 atoms in its primitive cell. On its own mesh of k-points, that structure's gap is zero in r²SCAN. The Materials Project or the COD lists a sample in that space group.", "No lower state came from starting with parallel or opposed spins."]}, "run_times": {"relaxation_and_ground_state": ["The learned potential PET-MAD, first guess at the structure, which DFT may not use (9 atoms): 10 s on 4 vCPUs (AMD EPYC).", "r²SCAN single point, 9 runs: from 11 s (9 atoms, 360 k-points, light settings) to 36 s (18 atoms, 180 k-points, spin-polarised, light settings) on 4 vCPUs (Intel Xeon), summing to 3.0 min.", "r²SCAN single point, 3 runs (18 atoms, spin-polarised, light settings): from 15 s (180 k-points) to 20 s (162 k-points) on 16 vCPUs (AMD EPYC), summing to 52 s.", "r²SCAN relaxation (9 atoms, 360 k-points, 6 steps): 29 s on 4 vCPUs (Intel Xeon).", "r²SCAN single point with band energies (9 atoms, 539 k-points, bands at 168 k-points): 22 s on 16 vCPUs (Intel Xeon).", "Together these used 34 vCPU-minutes."]}}